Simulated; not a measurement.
{"series": "desorption of a radical, as the reaction changes (crystal: 3C-SiC; face: (001)-2×1; cover of the other sites: H; other atom's group: H; at a surface Si atom)", "what_changes": "the reaction", "about": "These values are gathered from the members' own records, and the series may have further members that aren't given here. A pair of members is compared in the methods that have both. The methods disagree on it if two put it in opposite orders, each by more than any stated margin, and it's otherwise too close to tell if one is within that margin. Signs are counted likewise. A percentage is null where the mean size is within the margin. Agreement between methods doesn't show that they're right.", "quantities": [{"quantity": "the desorption energy, in eV", "methods_and_checks": ["Plane-wave PAW DFT on slabs in the DFT code, with no zero-point terms. A learned potential proposed the structures, r²SCAN+rVV10 converged them, and any other method is a single point on those. Too few measurements were found to check this sort of step. Against the measured barrier to methyl's desorption from GaAs(001), whose face and coverage needn't be ours, r²SCAN+rVV10 was 0.37 eV too low (19% of its size). On the same structures the error was 0.26 eV (13%) in HSE06-D3(BJ), 0.36 eV (18%) in rev-vdW-DF2, 0.74 eV (38%) in RPBE. RPBE has no dispersion term, so can put a state that dispersion binds, as it does a large adsorbed molecule, far too high. The methods' agreement is therefore also counted without it."], "members": [{"member": "CH₃* → CH₃(g)", "r²SCAN+rVV10": 3.41, "HSE06-D3(BJ)": 3.68, "rev-vdW-DF2": 3.52, "RPBE": 3.0, "ωB97M-V": 3.83}, {"member": "Cl* → Cl(g)", "r²SCAN+rVV10": 4.5, "HSE06-D3(BJ)": 4.63, "rev-vdW-DF2": 4.45, "RPBE": 3.97, "ωB97M-V": 4.72}, {"member": "H* → H(g)", "r²SCAN+rVV10": 3.73, "HSE06-D3(BJ)": 3.78, "rev-vdW-DF2": 3.8, "RPBE": 3.54, "ωB97M-V": 3.97}, {"member": "NH₂* → NH₂(g)", "r²SCAN+rVV10": 4.13, "HSE06-D3(BJ)": 4.31, "rev-vdW-DF2": 4.19, "RPBE": 3.61, "ωB97M-V": 4.5}, {"member": "SiH₃* → SiH₃(g)", "r²SCAN+rVV10": 2.97, "HSE06-D3(BJ)": 3.3, "rev-vdW-DF2": 3.0, "RPBE": 2.47, "ωB97M-V": 3.33}], "agreement": {"margin": 0.03, "all methods but RPBE": {"on_each_member's_sign": {"agree": 5, "disagree": 0}, "on_each_pair's_order": {"agree": 10, "disagree": 0}}, "all methods": {"on_each_member's_sign": {"agree": 5, "disagree": 0}, "on_each_pair's_order": {"agree": 10, "disagree": 0}}, "HSE06-D3(BJ) against r²SCAN+rVV10": {"on_each_member's_sign": {"agree": 5, "disagree": 0}, "on_each_pair's_order": {"agree": 10, "disagree": 0}, "mean_difference": 0.192, "mean_absolute_difference_as_percent_of_the_mean_size": 5.1, "mean_absolute_difference_in_changes_between_members_as_percent_of_their_mean_size": 18.5}, "rev-vdW-DF2 against r²SCAN+rVV10": {"on_each_member's_sign": {"agree": 5, "disagree": 0}, "on_each_pair's_order": {"agree": 10, "disagree": 0}, "mean_difference": 0.044, "mean_absolute_difference_as_percent_of_the_mean_size": 1.7, "mean_absolute_difference_in_changes_between_members_as_percent_of_their_mean_size": 9.5}, "ωB97M-V against r²SCAN+rVV10": {"on_each_member's_sign": {"agree": 5, "disagree": 0}, "on_each_pair's_order": {"agree": 10, "disagree": 0}, "mean_difference": 0.322, "mean_absolute_difference_as_percent_of_the_mean_size": 8.6, "mean_absolute_difference_in_changes_between_members_as_percent_of_their_mean_size": 14.0}, "RPBE against r²SCAN+rVV10": {"on_each_member's_sign": {"agree": 5, "disagree": 0}, "on_each_pair's_order": {"agree": 10, "disagree": 0}, "mean_difference": -0.43, "mean_absolute_difference_as_percent_of_the_mean_size": 11.5, "mean_absolute_difference_in_changes_between_members_as_percent_of_their_mean_size": 20.9}}}]}